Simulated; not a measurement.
{"formula": "Zr6IrSe2", "space_group": "P-62m", "property": "Bader charges", "method": {"name": "r²SCAN, with Bader's analysis of the density", "program": "our DFT code", "known_error": "In our tests on over 100 crystals, our DFT code's and VASP's mean charges of an element differed by 0.01 e in the median, and by about 0.3 e at most, in perchlorates, where our DFT code's match a calculation with all the electrons."}, "notes": ["Sites are numbered by element in the order of the structure's list, and are given only where an element's atoms differ by 0.05 e or more.", "A Bader charge is not an oxidation state: in a salt it's usually smaller, and in an alloy it also counts how the atoms share the space.", "Our own script averages the atoms' charges, and gives any maximum of the density on a bond between two like atoms of a non-metal or metalloid to those atoms.", "Electrons between the atoms, as in an electride, count as an atom's unless the density has a maximum there.", "The values leave out spin–orbit coupling."], "values": {"mean_charges_e": {"Zr": 0.99, "Ir": -2.65, "Se": -1.65}, "charges_of_unlike_sites_e": {"Zr1": 0.88, "Zr2": 1.1}, "mean_basin_volumes_Å3": {"Zr": 17.3, "Ir": 27.2, "Se": 24.6}}, "structure": {"cell": {"a": 7.561, "c": 3.642}, "sites": [["Zr", "3f", 0.4149, 0, 0], ["Zr", "3g", 0.7445, 0, 0.5], ["Ir", "1a", 0, 0, 0], ["Se", "2d", "1/3", "2/3", 0.5]], "relaxed_in": "r²SCAN", "starting_structure": "a calculated one from the Alexandria database"}, "ground_state": {"method": "r²SCAN", "program": "our DFT code", "energy_above_hull_meV_per_atom": 49, "magnetic_order": "none"}, "run_times": {"this_property": ["Our DFT code, r²SCAN single point with Bader charges (9 atoms, 686 k-points): 30 s on 4 vCPUs (AMD EPYC)."]}}